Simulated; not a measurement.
{"property": "core-level binding energies and their shifts (XPS)", "surface": "amorphous Al₂O₃ with 7.2 F per nm²", "species": "SiH2I2 (diiodosilane), adsorbed whole. 1 of its I is bonded to 1 Al of the surface.", "structure_from": "r²SCAN+rVV10 in our DFT code relaxed it, after a search with a learned potential. It's the lowest structure found in which the adsorbate stays whole, and its reactions, which may lead lower, weren't searched for. In that functional it lies at -0.83 eV from the clean slab and the free adsorbate.", "series": ["Core levels after adsorption of the disubstituted silanes, SiH2X2, on amorphous Al₂O₃ with 7.2 F per nm², changing the group X"], "slab": "The slab was cut from a glass that the learned potential PET-MAD-S 1.6 quenched from the melt, and that r²SCAN+rVV10 relaxed to zero stress. Its lower part is held, and carries three split water molecules. That potential placed the water, and annealed the slab, and r²SCAN+rVV10 then chose among several forms. The top's F atoms took the places of the hydroxyls from four split water molecules. Here its cell has 36 Al, 53 O, 8 F, 8 H, Si and 2 I in all, on 1.11 nm², which makes 0.90 of the added species per nm². This is one patch of 1.1 nm² of one glass, whose sites differ from each other and from other patches'. The clean face is metastable, as a rearranged form of a slab of 103 atoms lies about 1.2 eV lower in r²SCAN+rVV10.", "definition": "A binding energy is the energy that takes one electron out of that atom's core shell, with the other electrons relaxed and the nuclei held, as in the main line of an X-ray photoelectron spectrum (XPS). It counts from the clean face's vacuum level, with the substrate's own lines held where they are on the clean face, as spectra are aligned in practice. A measured spectrum counts from the sample's Fermi level, and so lies several eV lower, so it's the distances between the lines here, the substrate's included, that compare with one. A shift is this line less the other, so that a positive one is a higher binding energy. Its initial-state part is the change in the depth of the shell's Kohn–Sham level without a hole, and its final-state part is the rest, which is negative where the hole is better screened. Satellites, multiplets and vibrations are left out.", "method": "Plane-wave PAW DFT in VASP 6.6.1, in r²SCAN, HSE06 and PBEsol, all on that one structure, with a cutoff of 450 eV, real-space projectors, Gaussian smearing of 0.05 eV, the Γ point, and the Coulomb kernel cut off across the vacuum. The PAW files are Al_GW, O, F, H, Si_GW and I. Each energy is the difference of two self-consistent total energies, with and without the hole (ΔSCF). The hole is spherical and has no spin, and the rest of the core is frozen. The runs have no spin. The electron leaves the slab. Our own classical correction turns the thin slab, with a hole in every cell, into a thick solid with one hole. It treats the hole as a charge in a layered dielectric (after Komsa and Pasquarello, Phys. Rev. Lett. 110, 095505, 2013), whose permittivity is the slab's own answer to a field in r²SCAN. With a hole the bands' fillings are held, with few or no empty bands, so VASP's warnings of too few bands and of their order are expected. The energy is minimised until a step gains under 3 meV, or for at most 16 steps (twice, if those still gain over 30), in PBEsol from the ground state's orbitals, and then in each other functional from the last one's. That aims at the state which grows out of the ground state, though where the hole pulls an empty level down, electrons can drift into it. Charges are Bader's, from critic2, and count the hole's own. They're only a rough guide to a shift, since a hole makes its atom's basin swell, and the border between two atoms of one element moves easily. So a species' gain of Bader electrons overstates what the hole draws from the slab, most of all where its atom is bonded to the surface. A bond here is a distance within about 0.4 Å of the sum of two covalent radii.", "scale": "The calculation gives only differences, so each functional is made to match one measured line of each element, which no shift depends on: Si 2p3/2 at 107.1 eV in SiH4 gas (our estimate from the 107.3 eV that Ozaki et al., 2016 give for Si 2p, which we take for the doublet's centre); I 3d5/2 at 627.56 eV in HI gas (as given by Beach, 1985); Al 2p3/2 at 72.7 eV from the Fermi level in aluminium (as given by Preobrajenski et al., 2021), with HSE06 made to match r²SCAN on AlCl3 gas instead; O 1s at 539.9 eV in H2O gas (as given by Ozaki et al., 2016). ", "known_errors": "Our lab check was on OH, water and small molecules on oxides, half of them on TiO₂. r²SCAN missed 14 measured shifts between two lines of one element in one sample by 0.30 eV on average, or 11% of their mean size (HSE06 by 0.31 eV and PBEsol by 0.29 eV), and by 1.1 at most, and had the right sign in 14 of the 14 of 0.2 eV or more. It missed 4 distances between lines of unlike elements by 0.34 eV on average, or 0.16% (HSE06 by 0.26 eV and PBEsol by 0.53 eV), and by 0.5 at most. That met our own marks. It had no case like this one, with such a species on this sort of substrate, so these values' errors may be larger. The scale of Al is set in a metallic crystal, and carries over to other materials less well. On such scales r²SCAN's binding energies of gases were off from measurements by -0.1 to +0.1 eV for Sn, -1.2 to -0.3 eV for Ti, -1.1 to -0.3 eV for Cr, +0.3 to +0.4 eV for Fe and +0.2 to +0.9 eV for Co (at most 0.3%), and no other element was tested. A distance between such a line and another element's has that error too, and shifts between like compounds should be surer. On the molecules by which we chose the PAW files, r²SCAN's shifts differed on average from those of all-electron PySCF, whose whole core relaxes, by 0.18 eV for Si (7%; 6 molecules; 0.11 eV in the final-state part alone), 0.05 eV for I (1%; 3 molecules; 0.32 eV in the final-state part alone), 0.15 eV for Al (6%; 6 molecules; 0.09 eV in the final-state part alone) and 0.03 eV for O (2%; 8 molecules; 0.05 eV in the final-state part alone). In tests on a few insulators and semiconductors, a line moved by 0.03 eV on average and 0.16 at most with the holes twice as far apart, at the same coverage (21 holes, in PBEsol); by 0.03 eV on average and 0.10 at most with a thicker slab (9 holes, in PBEsol); by 0.01 eV on average and 0.08 at most with a finer k-mesh (15 holes, in PBEsol); by 0.03 eV on average and 0.13 at most with a cutoff of 600 eV and exact projectors (9 holes, in r²SCAN). Between our thin slabs of one compound, the distance of the substrate's own lines from each other varies by up to about 0.4 eV (0.7 in SrTiO₃). No shift of a surface species from a free molecule was checked against measurements, and such a one also has the error of the face's vacuum level. The lines are for this coverage, and include the field of the species in the other cells. In three PBEsol tests outside metals, a quarter of the coverage moved a line by 0.14 to 0.37 eV, or 14 to 27% of the species' change to the vacuum level. A line also depends on its structure: bonds 0.02 Å shorter moved one molecule's Hf 4f by 0.22 eV.", "substrate": {"about": "Its own lines are of a hole on one atom near the clean slab's middle, which is only 5 Å under its outermost atoms, moved by their initial-state shifts to the mean of that element's atoms there.", "binding_energy_eV": {"Al 2p3/2": {"r²SCAN": 81.18, "HSE06": 81.2, "PBEsol": 80.92}, "O 1s": {"r²SCAN": 537.72, "HSE06": 537.72, "PBEsol": 537.74}}, "standard_deviation_of_those_atoms'_levels_in_r²SCAN_eV": {"Al": 0.41, "O": 0.36}, "electronic_permittivity_in_the_slab's_middle_in_r²SCAN": 2.7, "change_of_the_vacuum_level_from_the_clean_face's_in_r²SCAN_eV": -0.6}, "lines": [{"line": "Si 2p3/2", "atom": "Si1", "which_is": "Si in SiH2I2, bonded to 2 H and 2 I", "atoms_like_it_with_itself": 1, "bond_lengths_ang": {"H": [1.47, 1.47], "I": [2.42, 2.49]}, "height_over_the_clean_face's_outermost_heavy_atom_ang": 1.2, "binding_energy_eV": {"r²SCAN": 108.11, "HSE06": 108.19, "PBEsol": 108.01}, "shifts": [{"from": "free SiH2I2's Si bonded to 2 H and 2 I", "eV": {"r²SCAN": 0.09, "HSE06": 0.11, "PBEsol": 0.04}, "initial-state_part_in_r²SCAN_eV": 0.84, "final-state_part_in_r²SCAN_eV": -0.75}], "in_r²SCAN": {"bader_charge_without_and_with_the_hole_e": [2.33, 1.02], "species'_gain_of_bader_electrons_with_the_hole": 0.09, "correction_for_the_hole's_images_already_included_eV": 3.11}}, {"line": "I 3d5/2", "atom": "I2", "which_is": "I in SiH2I2, bonded to Si, and to Al of the surface", "atoms_like_it_with_itself": 1, "bond_lengths_ang": {"Si": [2.49], "surface Al": [2.97]}, "height_over_the_clean_face's_outermost_heavy_atom_ang": 1.0, "binding_energy_eV": {"r²SCAN": 627.1, "HSE06": 627.13, "PBEsol": 627.06}, "shifts": [{"from": "free SiH2I2's I bonded to Si", "eV": {"r²SCAN": 0.46, "HSE06": 0.49, "PBEsol": 0.41}, "initial-state_part_in_r²SCAN_eV": 1.35, "final-state_part_in_r²SCAN_eV": -0.89}], "in_r²SCAN": {"bader_charge_without_and_with_the_hole_e": [-0.54, 0.12], "species'_gain_of_bader_electrons_with_the_hole": 0.11, "correction_for_the_hole's_images_already_included_eV": 3.09}}, {"line": "I 3d5/2", "atom": "I3", "which_is": "I in SiH2I2, bonded to Si", "atoms_like_it_with_itself": 1, "bond_lengths_ang": {"Si": [2.42]}, "height_over_the_clean_face's_outermost_heavy_atom_ang": 1.0, "binding_energy_eV": {"r²SCAN": 626.73, "HSE06": 626.74, "PBEsol": 626.69}, "shifts": [{"from": "free SiH2I2's I bonded to Si", "eV": {"r²SCAN": 0.09, "HSE06": 0.1, "PBEsol": 0.05}, "initial-state_part_in_r²SCAN_eV": 0.82, "final-state_part_in_r²SCAN_eV": -0.73}], "in_r²SCAN": {"bader_charge_without_and_with_the_hole_e": [-0.51, 0.15], "species'_gain_of_bader_electrons_with_the_hole": 0.08, "correction_for_the_hole's_images_already_included_eV": 3.13}}, {"line": "Al 2p3/2", "atom": "Al4", "which_is": "surface Al bonded to F and 4 O, and to I of the species", "atoms_like_it_with_itself": 1, "bond_lengths_ang": {"F": [1.81], "O": [1.82, 1.88, 1.9, 1.99], "species I": [2.97]}, "height_over_the_clean_face's_outermost_heavy_atom_ang": -1.9, "binding_energy_eV": {"r²SCAN": 81.78, "HSE06": 81.79, "PBEsol": 81.44}, "shifts": [{"from": "the substrate's own line", "eV": {"r²SCAN": 0.6, "HSE06": 0.59, "PBEsol": 0.52}, "initial-state_part_in_r²SCAN_eV": 0.7, "final-state_part_in_r²SCAN_eV": -0.1}], "in_r²SCAN": {"bader_charge_without_and_with_the_hole_e": [2.5, 2.82], "correction_for_the_hole's_images_already_included_eV": 2.82}}], "agreement_of_the_functionals": {"shifts_whose_sign_they_agree_on": 2, "shifts_whose_sign_they_disagree_on": 0, "other_shifts_within_0.1_eV_of_zero_in_one_or_more": 2, "their_mean_span": "0.07 eV, or 23% of the shifts' mean size"}, "clean_face's_top_atoms'_binding_energies_in_r²SCAN_eV": ["Al bonded to 2 F and 2 O, 1.0 Å deep: 81.18", "Al bonded to 2 F and 2 O, 2.4 Å deep: 81.94", "Al bonded to 2 F and 3 O, 1.5 Å deep: 81.08", "Al bonded to F and 4 O, 2.0 Å deep: 82.10", "Al bonded to 4 O and 2 F, 2.7 Å deep: 81.97", "Al bonded to 4 O, 2.9 Å deep: 80.53", "Al bonded to 4 O, 2.7 Å deep: 81.53"], "structure": {"about": "In Å, with z along the outward normal. The atoms with lines are numbered, and the rest of the species and the slab's nearest atoms follow.", "cell_ang": [[10.363, 0.0, 0.0], [-0.074, 10.699, 0.0], [0.0, 0.0, 24.0]], "atoms": ["Si1 0.00 0.00 0.00", "I2 1.40 2.06 -0.19", "I3 -2.36 0.47 -0.19", "Al4 2.09 1.94 -3.07", "H 0.31 -0.52 1.34", "H 0.41 -0.89 -1.09", "F 3.41 3.02 -2.48", "O 0.59 0.93 -3.34", "O 3.14 0.38 -2.96", "O 0.90 3.34 -3.54", "O 3.03 2.19 -4.81", "F 2.73 -1.90 -1.18", "O 1.26 -2.03 -3.25", "Al -0.45 2.23 -3.96", "Al 4.39 3.26 -3.98", "Al 3.98 0.57 -4.63", "Al 1.08 -0.55 -4.15", "Al 1.47 4.78 -4.38", "F 5.28 -0.71 -1.49", "O 2.48 -0.47 -5.24", "F -1.29 -2.65 -3.27", "O 5.34 1.73 -3.86", "O 3.26 4.80 -4.39", "Al 2.36 -3.32 -2.69", "Al 3.83 -1.07 -2.19"]}, "run_times": ["the ground state of a slab in VASP, in PBEsol and then r²SCAN and then HSE06, with its answer to a field (108 atoms): 768 s on 16 vCPUs (Intel Xeon).", "a core hole of a slab in VASP, in PBEsol and then r²SCAN and then HSE06, 4 runs (108 atoms): 381 to 465 s each on 16 vCPUs (AMD EPYC)."]}